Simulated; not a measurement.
{"formula": "Mg8In2Ga3", "space_group": "Cmmm", "property": "orbital make-up of the electronic states", "method": {"name": "r²SCAN, with Löwdin's projections of the states", "program": "our DFT code", "known_error": "In our tests on 61 crystals, our DFT code and VASP agreed within 0.05 eV on a centre and 1 point on a share nine times in ten, but another choice of orbitals often changes a share by 10 to 60% of itself, and typically moves a centre by 0.1 eV, or by 0.3 for an early metal's d and 0.7 for a metal's p."}, "notes": ["Our DFT code projects the states on free atoms' orbitals, made orthogonal by Löwdin's method, and our own script averages over energy, so counts and shares are approximate.", "A shell's centre is the mean energy of the middle 80% of its filled states, over all its element's atoms, and its marks are the means around their 10% and 90% points. Its count includes its share of the bonds, so a formally empty shell has one too.", "Energies are from the Fermi level, and states are counted down to −17 eV. A shell may have gaps between its marks, so its centre is a mean and needn't be a level. Weight in a distant band can pull a mark far out, and the centre too.", "Densities of states are of both spins, and are converged to about 5%, except beside narrow peaks and in dips. Those at the Fermi level are averaged over about 0.1 eV, so beside a steep edge they take in its tail.", "The rest of the states lies in shells that aren't named, such as most elements' outer s, or in no orbital, as between the atoms. Most metals' empty p shells aren't projected on, so their neighbours' counts and shares take in part of that weight.", "These states are calculated without spin–orbit coupling, which would split In 5p."], "structure": {"cell": {"a": 9.389, "b": 13.522, "c": 4.701}, "sites": [["Mg", "4i", 0, 0.1191, 0], ["Mg", "4i", 0, 0.3755, 0], ["Mg", "8q", 0.2458, 0.1212, 0.5], ["In", "4j", 0, 0.2488, 0.5], ["Ga", "2c", 0.5, 0, 0.5], ["Ga", "4g", 0.2487, 0, 0]], "relaxed_in": "r²SCAN", "starting_structure": "a calculated one from the Alexandria database"}, "values": {"filled_shells": {"In 5s": {"electrons_per_atom": 1.6, "centre_eV": -5.79, "lower_mark_eV": -7.4, "upper_mark_eV": -2.2}, "In 5p": {"electrons_per_atom": 3.6, "centre_eV": -1.99, "lower_mark_eV": -4.3, "upper_mark_eV": -0.4}, "Ga 4s": {"electrons_per_atom": 1.6, "centre_eV": -5.96, "lower_mark_eV": -8.5, "upper_mark_eV": -1.6}, "Ga 4p": {"electrons_per_atom": 3.2, "centre_eV": -2.35, "lower_mark_eV": -5.7, "upper_mark_eV": -0.4}}, "states_at_the_fermi_level_per_eV_per_atom": 0.39, "mean_states_per_eV_per_atom_in_ranges_from_the_fermi_level": {"−1.5 to 0 eV": 0.42, "−0.3 to 0 eV": 0.41, "0 to 0.3 eV": 0.37, "0 to 1.5 eV": 0.28}, "shares_at_the_fermi_level_percent": {"In 5p": 39, "Ga 4p": 36, "Ga 4s": 6, "In 5s": 2, "the rest": 16}, "states_at_the_fermi_level_per_eV_per_atom_of_its_element": {"In 5s": 0.043, "In 5p": 0.99, "Ga 4s": 0.11, "Ga 4p": 0.61}}, "ground_state": {"method": "r²SCAN", "program": "our DFT code", "energy_above_hull_meV_per_atom": 81, "magnetic_order": "none"}, "notes_on_the_results": {"notes": ["Within 1.5 eV of the Fermi level the density of states, per eV and atom and averaged over about 0.1 eV, is highest (0.48) at −1.45 eV. Within 1.5 eV of the Fermi level it is lowest (0.18) at +0.75 eV."]}, "run_times": {"this_property": ["Our DFT code, r²SCAN single point with density of states (13 atoms, 200 k-points, 1,134-point k-mesh for the density of states): 59 s on 16 vCPUs (Intel Xeon)."]}}